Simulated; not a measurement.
{"formula": "ZrSiS", "space_group": "P4/nmm", "property": "band gap", "method": {"name": "HSE06, without phonons or spin–orbit coupling", "program": "dft", "known_error": "In our tests HSE06 closed several narrow gaps, of up to 0.3 eV, and an optical one of 0.75 eV. A zero can also be false where the real crystal has a lower symmetry."}, "notes": ["The calculation keeps the crystal's symmetry, so it could miss a gap that needs orbitals or charges to order, or atoms to pair."], "values": {"band_gap_eV": 0.0}, "measured": ["Measured: band gap 0 eV (tetragonal layered, metallic, no gap)."], "structure": {"origin_choice": 2, "cell": {"a": 3.549, "c": 8.145}, "sites": [["Zr", "2c", 0.25, 0.25, 0.2684], ["Si", "2a", 0.75, 0.25, 0], ["S", "2c", 0.25, 0.25, 0.6228]], "relaxed_in": "r²SCAN", "starting_structure": "a measured one from the Crystallography Open Database"}, "ground_state": {"method": "r²SCAN", "program": "dft", "energy_above_hull_meV_per_atom": 0, "band_gap_eV": 0.0, "magnetic_order": "none"}, "notes_on_the_results": {"notes": ["The valence and conduction bands overlap, by at least 0.41 eV."]}, "run_times": {"this_property": ["HSE06 single point with band energies (6 atoms, 144 k-points, bands at 10 k-points): 1.8 min on 16 vCPUs (Intel Xeon)."]}}